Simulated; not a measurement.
{"formula": "CrSbO4", "space_group": "I4_1md", "property": "relaxed structure and formation energy", "method": {"name": "r²SCAN+U (U = 1 eV on Cr)", "program": "dft", "known_error": "On oxides and halides with a U in our tests, it missed measured formation enthalpies by 0.03 eV per atom and volumes by 1% on average. Its competing phases and elements may have used any of our builds. Put on one zero, their energies agreed within 0.13 meV per atom in nine of ten, but about one magnetic run in fifty ended in another state."}, "notes": ["A learned potential took the relaxation's first steps, and DFT finished it. No distortion of lower symmetry was looked for, except any that an order of spins or orbitals brings, so the crystal may be unstable against one.", "The values with spin–orbit coupling rest on a further run, with no atom moved and the spins started along c. All the others leave it out.", "The hull is built from a list of measured and predicted phases of these elements, in the same method. Most of those were relaxed by a learned potential and then loosely by DFT, which in a few left the potential's cell as it was.", "The energies of the metals with a U, and of O₂, F₂ and Cl₂, each have a shift that is fitted to measured formation enthalpies.", "A label such as O1 counts that element's sites, in the structure's order.", "The formation energy is relative to Cr's fitted energy, rhombohedral Sb and O₂'s fitted energy.", "In our tests on oxides, the gap in r²SCAN with a U missed measured ones by 0.5 eV on average, and was about as often too wide as too narrow.", "r²SCAN+U can choose the wrong magnetic order, or give one to a crystal that really has none."], "values": {"formation_energy_eV_per_atom": -1.996, "energy_above_hull_meV_per_atom": 0, "band_gap_eV": 1.53, "gap_is_direct": false, "least_direct_gap_eV": 2.12, "density_g_per_cm3": 6.08, "volume_Å3_per_atom": 10.83, "magnetic_order": "antiferromagnetic", "kind_of_order_is_decided_in_this_method": true, "net_moment_μB_per_formula_unit": 0.0, "formation_energy_with_spin_orbit_eV_per_atom": -1.989, "band_gap_with_spin_orbit_eV": 1.53, "dimensions_of_bonding": 3, "is_polar": true, "nearest_neighbours_Å": {"Sb–O": 1.96, "Cr–O": 1.97}, "neighbours": {"Cr": "6 O (2 at 1.97, 2 at 1.98 and 2 at 2.02 Å) [CrO₆ octahedron, angles 76 to 101°]", "Sb": "6 O (2 at 1.96, 2 at 2.00 and 2 at 2.01 Å) [SbO₆ octahedron, angles 77 to 101°]", "O1": "2 Sb at 2.00 and 2.01 Å and 1 Cr at 2.02 Å", "O2": "1 Sb at 1.96 Å and 2 Cr at 1.97 and 1.98 Å"}, "shortest_distances_of_other_pairs_Å": {"Cr–Sb": 2.99, "Cr–Cr": 3.6, "Sb–Sb": 3.6}, "lowest_mixture_of_other_formulas": [{"formula": "Sb2O5", "space_group": "C2/c", "share_of_atoms": 0.583, "formation_energy_eV_per_atom": -1.521}, {"formula": "Cr2O3", "space_group": "R-3c", "share_of_atoms": 0.417, "formation_energy_eV_per_atom": -2.375, "structure_is_from": "the Materials Project"}], "energy_above_that_mixture_meV_per_atom": -120}, "structure": {"cell": {"a": 6.512, "c": 6.127}, "sites": [["Cr", "4a", 0, 0, 0], ["Sb", "4a", 0, 0, 0.4874], ["O", "8b", 0, 0.1917, 0.7415], ["O", "8b", 0, 0.1955, 0.2452]], "relaxed_in": "r²SCAN+U (U = 1 eV on Cr)", "before_relaxation": {"source": "a calculated one from the Alexandria database", "space_group": "I4_1md", "cell": {"a": 6.607, "c": 6.228}, "sites": [["Cr", "4a", 0, 0, 0], ["Sb", "4a", 0, 0, 0.4872], ["O", "8b", 0, 0.1908, 0.7413], ["O", "8b", 0, 0.195, 0.2466]]}}, "notes_on_the_results": {"notes": ["Through its 6 O, Cr shares edges with 2 Sb, and corners with 4 Cr (Cr–O–Cr 131°) and 4 Sb. Through its 6 O, Sb shares edges with 2 Cr, and corners with 4 Cr and 4 Sb (Sb–O–Sb 128°).", "Another structure of this formula, one from the Materials Project in space group Cmmm, lies 10 meV per atom above the crystal.", "The relaxed crystal is itself among the listed phases, one built by analogy with a form of VSbO₄.", "Occupations of the d shells' natural orbitals, out of 1 for each spin, with U = 1 eV on Cr: Cr, majority 0.98 × 3, 0.29 × 2 and minority 0.23 × 2, 0.10, 0.09, 0.05.", "The band gap is indirect, from the zone-boundary point k = (1, 0, 0) to Γ. The least direct gap lies at Γ. Here k is in the reciprocal axes of the conventional cell."]}, "run_times": {"relaxation_and_ground_state": ["The learned potential PET-OMat, first guess at the structure, which DFT may not use (12 atoms): 6 s on 4 vCPUs (AMD EPYC).", "r²SCAN+U single point, 10 runs: from 6 s (12 atoms, 45 k-points, light settings) to 30 s (12 atoms, 7×7×7 k-mesh, spin-polarised) on 4 vCPUs (Intel Xeon), summing to 2.8 min.", "r²SCAN+U single point (12 atoms, 7×7×7 k-mesh, spin-polarised): 15 s on 16 vCPUs (Intel Xeon).", "r²SCAN+U relaxation, 2 runs (12 atoms, 4×4×4 k-mesh, spin-polarised, 5 steps): 20 to 21 s each on 4 vCPUs (Intel Xeon).", "r²SCAN+U single point with band energies, 2 runs (12 atoms, 7×7×7 k-mesh, spin-polarised): 11 s (bands at 96 k-points) and 12 s (bands at 10 k-points) on 16 vCPUs.", "r²SCAN+U single point with band energies (12 atoms, 45 k-points, bands at 13 k-points, spin-polarised): 18 s on 4 vCPUs (Intel Xeon).", "r²SCAN+U+SOC single point with band energies (12 atoms, 45 k-points, bands at 13 k-points): 20 s on 4 vCPUs (Intel Xeon).", "Together these used 27 vCPU-minutes."]}}